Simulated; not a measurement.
{"formula": "LaYO3", "space_group": "Ibca", "property": "large polarons", "method": {"name": "r²SCAN, by Fröhlich's model and Feynman's solution of it, from the band masses, the Born charges and the vibrations at Γ", "program": "dft", "known_error": "In our tests on six simple semiconductors and halides, the electrons' coupling lay within 20% of the value that follows from measurements in five (listed by Devreese, arXiv:cond-mat/0004497) and was half of it in CuCl (whose measured phonon we took from memory), and holes, edges of d or f bands and compounds of Pb, Bi or Po weren't tested."}, "notes": ["Masses are in electron masses, at the polar phonons' energy from each band edge, and α is the Fröhlich coupling. The model leaves out short-range forces, which can trap a carrier whatever its α.", "Here k is in the reciprocal vectors of the cell that is given.", "The remaining notes are on the crystal's structure and ground state.", "The gap in r²SCAN is typically 20 to 30% too narrow, by our tests."], "caution": "The crystal's structure or ground state is in some doubt; see the notes after the results.", "structure": {"cell": {"a": 10.971, "b": 10.992, "c": 11.023}, "sites": [["La", "8a", 0, 0, 0], ["La", "8d", 0.25, 0.2236, 0], ["Y", "8c", 0.2182, 0, 0.25], ["Y", "8e", 0, 0.25, 0.2779], ["O", "16f", 0.098, 0.142, 0.1342], ["O", "16f", 0.1308, 0.1037, 0.8497], ["O", "16f", 0.1404, 0.1262, 0.3907]], "relaxed_in": "r²SCAN", "starting_structure": "an ordered model of a disordered alloy, made by putting other elements into a structure from the Materials Project or the Crystallography Open Database and relaxing it with the learned potential PET-OMat"}, "values": {"electron_frohlich_coupling": 2.22, "electron_polaron_binding_meV": 150, "electron_polaron_mass_m_e": 0.99, "hole_frohlich_coupling": null, "hole_polaron_binding_meV": null, "hole_polaron_mass_m_e": null, "mean_longitudinal_polar_phonon_meV": 65}, "ground_state": {"method": "r²SCAN", "program": "dft", "energy_above_hull_meV_per_atom": 32, "magnetic_order": "none"}, "notes_on_the_results": {"notes": ["ε∞ is 3.90 and ε₀ is 16.1, and 1/ε∞ − 1/ε₀, as a mean over directions, is 0.194. The longitudinal polar modes that screen most lie at about 67 meV.", "Electrons, at Γ: the conductivity mass is 0.64, and α uses ⟨√m⟩² = 0.62. Summed over the polar modes, α is 2.22, and with a mean phonon of 65 meV the length √(ħ/2mω) is 9.7 Å. The polaron is bound by 150 meV, and its mass is 0.99.", "Holes, at Γ: the conductivity mass is 4.9, and α uses ⟨√m⟩² = 3.9. Summed over the polar modes, α is 5.63, and with a mean phonon of 65 meV the length √(ħ/2mω) is 3.8 Å. The polaron is bound by 407 meV, and its mass is 44. With the band's anisotropy, the coupling adds to the polaron's mass, to first order, as α = 7.67 would in a round band. By direction and band, the masses run from about 1.4 to 12 or more, so one mass stands for them only roughly. The polaron's binding and mass are unsure, since so strongly coupled a carrier may well trap itself and hop, which a large polaron's model doesn't describe. Many carriers would lie further from the edge than the band was followed, so the conductivity mass and the polaron's mass are rough. None of these numbers for the holes counts as a value, since in r²SCAN another valley at a point near k = (0, 0, 0.76), or a flat stretch of the band, lies within 0.05 eV of their edge, and the model leaves that out.", "Each band within 0.12 eV of an edge is calculated out to 0.4 Å⁻¹ from it, and interpolated smoothly between the calculated directions. The conductivity mass is from the carriers' mean squared speed in those bands, by Boltzmann's weights. Their kT is set to two fifths of the phonons' energy, so that a parabolic band's current would be carried at that energy.", "For the coupling and the range of masses, a band is taken as a parabola in each direction, which understates α and the polaron's mass where it flattens further out. Where it doesn't reach the phonons' energy, the parabola is fitted where it comes nearest to that, and is rough. In the coupling, a split-off band counts by its Boltzmann factor at 300 K, or is left out if it's over 0.04 eV away and flat in some direction. A polaron's mass is the conductivity mass times the factor that Feynman's whole solution gives for the ellipsoid that best fits its band.", "The remaining notes are on the crystal's structure and ground state.", "Another structure of this formula, one from the Materials Project in space group Pnma, lies 16 meV per atom below the crystal."]}, "run_times": {"this_property": ["r²SCAN DFPT Γ-point phonons, permittivity and Born charges with their ground state (40 atoms, 16 k-points, 16-point k-mesh for the density and further k-points of its own for the field's response): 2.1 min on 16 vCPUs (AMD EPYC).", "r²SCAN single point with band energies, 4 runs (40 atoms, 16 k-points): from 9 s (bands at 4 k-points) to 35 s (bands at 56 k-points) on 16 vCPUs, summing to 87 s.", "Together these used 57 vCPU-minutes."]}}